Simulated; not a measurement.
{"material": "C2/c Cu₆Sn₅(110) on P6₃/mmc Cr₂AlC(0001)", "family": "joints between two conductors", "design": {"substrate": "Cr2AlC", "film": "Cu6Sn5", "fit": 1}, "method": "One abrupt interface between two stoichiometric slabs in vacuum, at 0 K, with the film strained to the substrate. Indices are on the axes of each space group's standard setting. Each crystal was relaxed beforehand in r²SCAN+rVV10 in VASP. The learned potential PET-MAD ranked its faces and endings, and with D3 chose the arrangement, and but for magnetic metals and some other magnets set the film's thinning and inner displacements and each slab's far face, which DFT holds as they are. r²SCAN+rVV10 in our DFT code (PAW, 480 eV, dipole correction) relaxed up to 6 Å on each side of the interface, and the same atoms of each slab alone, for up to three pairs of endings. The values are those of the pair with the highest work of separation less the cost of its two cuts, which is the potential's less what the bare slabs gain in DFT.", "check_against_measurements": {"summary": "The works were compared with published values for 30 pairs. The 6 pairs of solid elements, whose values rest on estimated surface energies, were 0.27 J/m² off (root mean square), but the 24 of a metal on a carbide, nitride or boride, mostly measured as liquid drops and then raised by 28% (the median by which the solid metals' calculated surface energies exceed their liquids' measured surface tensions), were 1.3 J/m² too high on average, and their differences hardly beat predicting none (1.15 against 1.26 J/m²). The work functions of 41 faces, nearly all of elements, were 0.31 eV off, and 0.11 eV too low on average. Works between other compounds, and the distance, are unchecked. About a fifth of the library was added after this comparison: most of its magnets, ordered alloys and semimetals, every crystal of over 24 atoms, and those with Pr, Nd or a noble gas.", "properties": {"work of separation": {"bar": "missed, with an error in a change of 1.18 J/m², against a bar of 0.45 and 1.44 for predicting no change", "least_change_taken_as_resolved": "1.45 J/m²"}, "contact potential": {"bar": "missed, with an error in a change of 0.41 eV, against a bar of 0.30 and 0.82 for predicting no change", "least_change_taken_as_resolved": "0.45 eV"}}}, "warnings": ["Cr₂AlC is taken to have no magnetic order, and so has no spin here, whether or not r²SCAN would give it a moment.", "Nothing tests how far the two crystals would react in time, or whether this interface could be grown. Other faces, endings or oxygen contents can give very different values."], "caution": "Some of these results are doubtful; see the notes after them.", "substrate": {"formula": "Cr2AlC", "space_group": "P6_3/mmc", "lattice_lengths_A": [2.824, 2.824, 12.603], "face": "(0001)", "cells_in_the_ending": 1, "outer_planes_before_relaxing": "Cr, C at 1.1 Å, Cr at 2.1 Å", "on_the_relaxed_bare_face": "each element's outermost atom lies at a depth of 0.0 Å for Cr, 1.0 Å for C and 4.2 Å for Al", "bare_work_function_eV": 4.72}, "film": {"formula": "Cu6Sn5", "space_group": "C2/c", "lattice_lengths_A": [10.944, 7.237, 9.824], "face": "(110)", "cells_in_the_ending": 1, "outer_planes_before_relaxing": "Cu₂, Sn at 0.3 Å, Cu₂Sn₂ at 1.3 Å, Cu at 1.6 Å", "on_the_relaxed_bare_face": "each element's outermost atom lies at a depth of 0.0 Å for Sn and 0.1 Å for Cu", "note": "The lattice lengths are the unstrained crystal's, and the bare levels the strained film's.", "bare_work_function_eV": 4.42}, "fit": "2 cells of Cu₆Sn₅(110) on 19 of Cr₂AlC(0001), with [001] along [7-5-20], in 131.2 Å² and 240 atoms; the film is strained by +4.4% and −1.7% in the plane and −1.0% along its normal", "values": {"work_of_separation_J_per_m2": 3.34, "shortest_distance_across_A": 2.48, "contact_potential_eV": -0.3}, "standard_errors": {"shortest_distance_across_A": 0.01}, "definitions": {"work_of_separation_J_per_m2": "The energy to part the interface into two relaxed slabs, with the film still strained.", "shortest_distance_across_A": "The shortest distance between an atom of the substrate and one of the film.", "contact_potential_eV": "The film's work function less the substrate's, on the bare faces that join.", "standard_errors": "Rough allowances for tied endings, a field in a slab, charge in r²SCAN's bands or a semimetal's gap on the k-mesh. They aren't statistical, and leave out the method's own error."}, "search": ["the learned potential PET-MAD, with D3's dispersion, relaxed 96 placings of 6 pairs of endings, and has a work of separation of 3.35 J/m² for this one", "Cr₂AlC ends, before relaxing and in one cell of its face, in Cr, C at 1.1 Å, Cr at 2.1 Å", "Cu₆Sn₅ ends, before relaxing and in one cell of its face, in Cu₂, Sn at 0.3 Å, Cu₂Sn₂ at 1.3 Å, Cu at 1.6 Å"], "other_endings": ["in the same DFT with Cu₆Sn₅ ending in CuSn, Cu₂Sn₂ at 1.0 Å, Cu at 1.3 Å, Sn at 1.9 Å (the cut goes through a plane of Cu₂Sn, and leaves it partly filled, with CuSn), which ranks 0.01 J/m² behind: contact potential −0.30 eV and work of separation 3.34 J/m², with a bare work function of 4.42 eV for Cu₆Sn₅ and Cu–Cr nearest across (its joined cell's furthest atom, of Cu, moved 2.69 Å; less sure, for a rearranged joined cell)", "in the same DFT with Cu₆Sn₅ ending in Sn, CuSn at 0.7 Å, CuSn at 1.1 Å, Cu₂Sn₂ at 2.1 Å, which ranks 0.30 J/m² behind: contact potential −0.36 eV and work of separation 3.03 J/m², with a bare work function of 4.36 eV for Cu₆Sn₅ and Cu–Cr nearest across (its joined cell's furthest atom, of Sn, moved 1.40 Å; less sure, for a rearranged joined cell)", "another pair of endings ties with the first, in this ranking or in the potential's alone, so its values could have come first"], "bonding": "shortest distance across 2.48 Å (Cu–Cr, the film's atom first); contacts within 1.17 times their covalent radii and 0.7 Å of both atoms' shortest: Cu–Cr 22.9 per nm² at 2.48–2.96 Å, Sn–Cr 18.3 per nm² at 2.58–3.19 Å", "structure": {"cell_A": [[-2.824, 9.783, 0.0], [-12.709, -2.446, 0.0], [0.0, 0.0, 38.4]], "symbols": "Al Cr C Cr Al Cr C Cr Al Cr C Cr Al Cr C Cr Al Cr C Cr Al Cr C Cr Al Cr C Cr Al Cr C Cr Al Cr C Cr Al Cr C Cr Al Cr C Cr Al Cr C Cr Al Cr C Cr Al Cr C Cr Al Cr C Cr Al Cr C Cr Al Cr C Cr Al Cr C Cr Al Cr C Cr Al Cr C Cr Al Cr C Cr Al Cr C Cr Al Cr C Cr Al Cr C Cr Al Cr C Cr Al Cr C Cr Al Cr C Cr Al Cr C Cr Al Cr C Cr Al Cr C Cr Al Cr C Cr Al Cr C Cr Al Cr C Cr Al Cr C Cr Al Cr C Cr Al Cr C Cr Al Cr C Cr Al Cr C Cr Sn Sn Cu Cu Sn Sn Sn Cu Cu Cu Sn Cu Cu Sn Cu Cu Cu Sn Sn Sn Cu Cu Sn Sn Cu Cu Sn Sn Sn Cu Cu Cu Sn Cu Cu Sn Cu Cu Cu Sn Sn Sn Cu Cu Sn Sn Cu Cu Sn Sn Sn Cu Cu Cu Sn Cu Cu Sn Cu Cu Cu Sn Sn Sn Cu Cu Sn Sn Cu Cu Sn Sn Sn Cu Cu Cu Sn Cu Cu Sn Cu Cu Cu Sn Sn Sn Cu Cu", "substrate_atoms": 152, "positions_from_the_learned_potential_A": [[-11.3, 1.64, 7.57], [-9.88, 0.82, 9.75], [-11.3, 0.0, 10.81], [-11.3, 1.63, 11.89], [-9.89, 0.81, 14.0], [-11.28, 1.63, 16.12], [-11.3, -0.0, 17.22], [-9.9, 0.8, 18.32], [-12.71, 4.08, 7.57], [-11.3, 3.26, 9.75], [-12.71, 2.45, 10.81], [-12.71, 4.08, 11.89], [-11.29, 3.26, 14.0], [-12.69, 4.06, 16.1], [-12.72, 2.45, 17.19], [-11.3, 3.23, 18.27], [-14.13, 6.53, 7.57], [-12.71, 5.71, 9.75], [-14.12, 4.9, 10.81], [-14.12, 6.52, 11.89], [-12.71, 5.7, 14.0], [-14.12, 6.53, 16.09], [-14.13, 4.87, 17.15], [-12.72, 5.69, 18.17], [-8.48, 1.64, 7.57], [-7.06, 0.82, 9.75], [-8.47, 0.0, 10.81], [-8.47, 1.63, 11.89], [-7.08, 0.81, 13.99], [-8.49, 1.62, 16.11], [-8.49, 0.0, 17.21], [-7.05, 0.84, 18.2], [-9.89, 4.08, 7.57], [-8.47, 3.26, 9.75], [-9.88, 2.45, 10.81], [-9.88, 4.08, 11.89], [-8.48, 3.26, 13.99], [-9.88, 4.06, 16.12], [-9.87, 2.43, 17.22], [-8.43, 3.25, 18.24], [-11.3, 6.53, 7.57], [-9.88, 5.71, 9.75], [-11.3, 4.9, 10.81], [-11.3, 6.52, 11.89], [-9.89, 5.7, 14.0], [-11.29, 6.51, 16.11], [-11.27, 4.87, 17.2], [-9.85, 5.7, 18.26], [-9.89, -0.81, 7.57], [-8.47, -1.63, 9.75], [-12.71, 7.34, 10.81], [-9.88, -0.81, 11.89], [-11.3, 8.15, 14.0], [-9.89, -0.81, 16.13], [-12.72, 7.34, 17.18], [-11.31, 8.14, 18.25], [-5.65, 1.64, 7.57], [-4.24, 0.82, 9.75], [-5.65, 0.0, 10.81], [-5.65, 1.63, 11.89], [-4.24, 0.81, 13.97], [-5.66, 1.61, 16.04], [-5.66, -0.01, 17.15], [-4.27, 0.83, 18.19], [-7.07, 4.08, 7.57], [-5.65, 3.26, 9.75], [-7.06, 2.45, 10.81], [-7.06, 4.08, 11.89], [-5.66, 3.26, 13.97], [-7.07, 4.08, 16.07], [-7.05, 2.45, 17.13], [-5.61, 3.22, 18.13], [-8.48, 6.53, 7.57], [-7.06, 5.71, 9.75], [-8.47, 4.9, 10.81], [-8.47, 6.52, 11.89], [-7.07, 5.71, 13.99], [-8.48, 6.52, 16.1], [-8.46, 4.89, 17.18], [-7.02, 5.75, 18.16], [-7.07, -0.81, 7.57], [-8.47, 8.16, 9.75], [-9.88, 7.34, 10.81], [-7.06, -0.81, 11.89], [-8.49, 8.15, 13.99], [-7.08, -0.83, 16.11], [-9.89, 7.33, 17.2], [-8.45, 8.15, 18.23], [-2.83, 1.64, 7.57], [-1.41, 0.82, 9.75], [-2.82, 0.0, 10.81], [-2.82, 1.63, 11.89], [-1.4, 0.81, 13.98], [-2.82, 1.62, 16.03], [-2.84, 0.01, 17.13], [-1.45, 0.83, 18.18], [-4.24, 4.08, 7.57], [-2.82, 3.26, 9.75], [-4.24, 2.45, 10.81], [-4.24, 4.08, 11.89], [-2.82, 3.26, 13.97], [-4.23, 4.08, 16.04], [-4.22, 2.43, 17.08], [-2.82, 3.22, 18.18], [-5.65, 6.53, 7.57], [-4.24, 5.71, 9.75], [-5.65, 4.9, 10.81], [-5.65, 6.52, 11.89], [-4.24, 5.71, 13.97], [-5.64, 6.53, 16.07], [-5.63, 4.89, 17.12], [-4.23, 5.68, 18.24], [-4.24, -0.81, 7.57], [-5.65, 8.16, 9.75], [-7.06, 7.34, 10.81], [-4.24, -0.81, 11.89], [-5.65, 8.16, 13.98], [-4.25, -0.81, 16.07], [-7.06, 7.37, 17.14], [-5.63, 8.19, 18.18], [-12.71, -0.81, 7.57], [-11.3, -1.63, 9.75], [-12.71, -2.44, 10.81], [-12.71, -0.81, 11.89], [-11.29, -1.63, 13.99], [-12.69, -0.82, 16.09], [-0.01, 0.02, 17.17], [-11.3, -1.65, 18.27], [-1.42, 4.08, 7.57], [-12.71, 0.82, 9.75], [-1.41, 2.45, 10.81], [-1.41, 4.08, 11.89], [-12.7, 0.82, 13.99], [-1.4, 4.08, 16.07], [-1.41, 2.45, 17.12], [-12.71, 0.82, 18.22], [-2.83, 6.53, 7.57], [-14.12, 3.26, 9.75], [-2.82, 4.9, 10.81], [-2.82, 6.52, 11.89], [-14.12, 3.27, 13.99], [-2.84, 6.52, 16.07], [-2.84, 4.87, 17.12], [-14.19, 3.26, 18.22], [-4.24, 8.97, 7.57], [-2.82, 8.16, 9.75], [-4.24, 7.34, 10.81], [-4.24, 8.97, 11.89], [-2.82, 8.16, 13.99], [-4.23, 8.97, 16.07], [-4.24, 7.32, 17.16], [-2.84, 8.17, 18.17], [-14.19, 7.47, 30.83], [-8.34, -0.98, 30.43], [-14.1, 4.86, 29.92], [-12.78, -0.18, 29.85], [-10.94, 1.81, 29.89], [-7.58, 3.53, 29.24], [-10.19, 6.12, 29.16], [-11.97, 4.13, 28.85], [-10.57, -0.71, 28.79], [-8.64, 1.11, 28.74], [-13.4, 6.45, 28.04], [-9.89, 3.3, 27.79], [-8.51, -1.58, 27.7], [-12.85, -1.07, 27.34], [-11.21, 5.48, 26.77], [-9.31, 7.26, 26.63], [-7.89, 2.46, 26.6], [-9.95, 0.64, 26.57], [-12.23, 2.97, 26.42], [-8.98, 4.71, 25.57], [-13.48, 5.43, 25.53], [-12.23, 0.5, 25.25], [-11.6, 7.53, 25.09], [-11.94, -2.17, 24.59], [-11.48, 4.62, 24.35], [-10.13, -0.26, 23.95], [-8.26, 1.57, 24.04], [-11.28, 2.17, 23.26], [-13.83, 4.92, 22.92], [-9.36, 3.9, 23.09], [-8.01, -0.89, 22.85], [-12.32, -0.22, 22.76], [-10.49, 6.23, 22.51], [-13.51, 1.94, 21.92], [-15.21, 7.09, 22.14], [-10.11, -0.89, 20.81], [-8.28, 6.55, 20.28], [-14.04, 6.43, 20.19], [-11.38, 1.56, 20.45], [-7.09, -0.7, 20.38], [-9.73, 3.93, 20.49], [-12.82, 3.99, 20.36], [-11.46, 6.49, 20.18], [-8.46, 1.6, 20.3], [-7.84, 8.69, 30.83], [-1.98, 0.24, 30.43], [-7.74, 6.08, 29.92], [-6.42, 1.04, 29.85], [-4.59, 3.03, 29.89], [-13.93, 2.3, 29.24], [-3.83, 7.34, 29.16], [-5.61, 5.35, 28.85], [-4.22, 0.51, 28.79], [-2.29, 2.33, 28.74], [-7.05, 7.67, 28.04], [-3.54, 4.52, 27.79], [-2.15, -0.36, 27.7], [-6.49, 0.16, 27.34], [-4.86, 6.7, 26.77], [-2.95, 8.48, 26.63], [-1.54, 3.68, 26.6], [-3.6, 1.86, 26.57], [-5.88, 4.19, 26.42], [-2.63, 5.94, 25.57], [-7.12, 6.65, 25.53], [-5.87, 1.72, 25.25], [-5.24, 8.75, 25.09], [-5.54, -0.95, 24.62], [-5.07, 5.78, 24.33], [-3.77, 1.04, 24.04], [-1.88, 2.96, 23.99], [-4.83, 3.27, 23.03], [-7.31, 5.75, 22.91], [-2.94, 5.28, 22.97], [-1.97, 0.63, 22.43], [-6.01, 0.79, 22.65], [-4.35, 7.58, 22.49], [-7.3, 2.94, 22.14], [-8.5, 8.01, 22.23], [-3.98, -0.67, 20.54], [-2.89, 6.91, 20.31], [-5.49, 6.79, 20.24], [-5.8, 1.77, 20.31], [-0.59, 1.91, 20.44], [-3.14, 4.37, 20.5], [-6.47, 4.38, 20.28], [-4.11, 9.05, 20.25], [-3.24, 1.76, 20.31]], "relaxed_positions_A": [[-11.3, 1.64, 7.57], [-9.88, 0.82, 9.75], [-11.3, 0.0, 10.81], [-11.3, 1.63, 11.89], [-9.89, 0.82, 13.98], [-11.29, 1.64, 16.09], [-11.3, 0.0, 17.17], [-9.91, 0.81, 18.24], [-12.71, 4.08, 7.57], [-11.3, 3.26, 9.75], [-12.71, 2.45, 10.81], [-12.71, 4.08, 11.89], [-11.3, 3.26, 13.98], [-12.71, 4.06, 16.07], [-12.72, 2.45, 17.17], [-11.3, 3.25, 18.22], [-14.13, 6.53, 7.57], [-12.71, 5.71, 9.75], [-14.12, 4.9, 10.81], [-14.12, 6.52, 11.89], [-12.71, 5.7, 13.97], [-14.13, 6.53, 16.05], [-14.14, 4.89, 17.12], [-12.72, 5.7, 18.12], [-8.48, 1.64, 7.57], [-7.06, 0.82, 9.75], [-8.47, 0.0, 10.81], [-8.47, 1.63, 11.89], [-7.08, 0.81, 13.97], [-8.49, 1.63, 16.07], [-8.49, 0.01, 17.16], [-7.06, 0.83, 18.15], [-9.89, 4.08, 7.57], [-8.47, 3.26, 9.75], [-9.88, 2.45, 10.81], [-9.88, 4.08, 11.89], [-8.48, 3.26, 13.97], [-9.89, 4.07, 16.08], [-9.88, 2.44, 17.17], [-8.45, 3.26, 18.18], [-11.3, 6.53, 7.57], [-9.88, 5.71, 9.75], [-11.3, 4.9, 10.81], [-11.3, 6.52, 11.89], [-9.89, 5.7, 13.98], [-11.3, 6.52, 16.07], [-11.28, 4.88, 17.16], [-9.87, 5.72, 18.19], [-9.89, -0.81, 7.57], [-8.47, -1.63, 9.75], [-12.71, 7.34, 10.81], [-9.88, -0.81, 11.89], [-11.31, 8.15, 13.98], [-9.9, -0.8, 16.08], [-12.72, 7.35, 17.13], [-11.31, 8.15, 18.18], [-5.65, 1.64, 7.57], [-4.24, 0.82, 9.75], [-5.65, 0.0, 10.81], [-5.65, 1.63, 11.89], [-4.24, 0.82, 13.96], [-5.66, 1.62, 16.02], [-5.66, -0.0, 17.12], [-4.27, 0.83, 18.15], [-7.07, 4.08, 7.57], [-5.65, 3.26, 9.75], [-7.06, 2.45, 10.81], [-7.06, 4.08, 11.89], [-5.65, 3.26, 13.96], [-7.07, 4.09, 16.04], [-7.06, 2.45, 17.1], [-5.64, 3.24, 18.1], [-8.48, 6.53, 7.57], [-7.06, 5.71, 9.75], [-8.47, 4.9, 10.81], [-8.47, 6.52, 11.89], [-7.06, 5.72, 13.97], [-8.49, 6.53, 16.06], [-8.47, 4.9, 17.14], [-7.05, 5.74, 18.12], [-7.07, -0.81, 7.57], [-8.47, 8.16, 9.75], [-9.88, 7.34, 10.81], [-7.06, -0.81, 11.89], [-8.49, 8.16, 13.97], [-7.08, -0.81, 16.06], [-9.89, 7.34, 17.14], [-8.48, 8.16, 18.18], [-2.83, 1.64, 7.57], [-1.41, 0.82, 9.75], [-2.82, 0.0, 10.81], [-2.82, 1.63, 11.89], [-1.4, 0.82, 13.96], [-2.83, 1.62, 16.03], [-2.85, 0.01, 17.1], [-1.44, 0.82, 18.14], [-4.24, 4.08, 7.57], [-2.82, 3.26, 9.75], [-4.24, 2.45, 10.81], [-4.24, 4.08, 11.89], [-2.82, 3.27, 13.96], [-4.24, 4.08, 16.03], [-4.23, 2.44, 17.08], [-2.84, 3.23, 18.14], [-5.65, 6.53, 7.57], [-4.24, 5.71, 9.75], [-5.65, 4.9, 10.81], [-5.65, 6.52, 11.89], [-4.24, 5.71, 13.96], [-5.65, 6.53, 16.05], [-5.64, 4.89, 17.1], [-4.23, 5.69, 18.18], [-4.24, -0.81, 7.57], [-5.65, 8.16, 9.75], [-7.06, 7.34, 10.81], [-4.24, -0.81, 11.89], [-5.65, 8.16, 13.96], [-4.25, -0.81, 16.04], [-7.06, 7.37, 17.11], [-5.64, 8.18, 18.14], [-12.71, -0.81, 7.57], [-11.3, -1.63, 9.75], [-12.71, -2.44, 10.81], [-12.71, -0.81, 11.89], [-11.29, -1.62, 13.97], [-12.7, -0.81, 16.06], [-0.01, 0.02, 17.12], [-11.31, -1.64, 18.2], [-1.42, 4.08, 7.57], [-12.71, 0.82, 9.75], [-1.41, 2.45, 10.81], [-1.41, 4.08, 11.89], [-12.7, 0.82, 13.97], [-1.4, 4.08, 16.06], [-1.41, 2.45, 17.11], [-12.71, 0.81, 18.18], [-2.83, 6.53, 7.57], [-14.12, 3.26, 9.75], [-2.82, 4.9, 10.81], [-2.82, 6.52, 11.89], [-14.12, 3.26, 13.97], [-2.84, 6.52, 16.05], [-2.84, 4.88, 17.11], [-14.18, 3.27, 18.17], [-4.24, 8.97, 7.57], [-2.82, 8.16, 9.75], [-4.24, 7.34, 10.81], [-4.24, 8.97, 11.89], [-2.83, 8.15, 13.97], [-4.24, 8.98, 16.04], [-4.24, 7.34, 17.12], [-2.84, 8.18, 18.13], [-14.15, 7.43, 30.86], [-8.29, -1.02, 30.47], [-14.05, 4.82, 29.96], [-12.73, -0.22, 29.89], [-10.9, 1.77, 29.93], [-7.53, 3.49, 29.28], [-10.14, 6.07, 29.2], [-11.92, 4.09, 28.89], [-10.53, -0.75, 28.82], [-8.6, 1.07, 28.78], [-13.36, 6.4, 28.07], [-9.85, 3.26, 27.83], [-8.46, -1.62, 27.74], [-12.8, -1.11, 27.38], [-11.17, 5.44, 26.81], [-9.26, 7.22, 26.67], [-7.85, 2.42, 26.64], [-9.91, 0.6, 26.61], [-12.19, 2.93, 26.46], [-8.94, 4.67, 25.61], [-13.43, 5.39, 25.57], [-12.18, 0.46, 25.29], [-11.55, 7.48, 25.13], [-11.94, -2.25, 24.59], [-11.42, 4.59, 24.39], [-10.1, -0.31, 24.02], [-8.22, 1.55, 24.06], [-11.23, 2.13, 23.27], [-13.78, 4.82, 22.96], [-9.3, 3.88, 23.12], [-7.95, -0.92, 22.91], [-12.27, -0.24, 22.77], [-10.45, 6.18, 22.48], [-13.48, 1.96, 21.95], [-15.12, 7.08, 22.11], [-10.11, -0.84, 20.67], [-8.27, 6.56, 20.26], [-14.01, 6.45, 20.15], [-11.37, 1.61, 20.43], [-7.11, -0.71, 20.36], [-9.7, 3.95, 20.45], [-12.82, 4.03, 20.32], [-11.46, 6.57, 20.18], [-8.42, 1.63, 20.26], [-7.79, 8.65, 30.86], [-1.94, 0.2, 30.47], [-7.7, 6.04, 29.96], [-6.38, 1.0, 29.89], [-4.54, 2.99, 29.93], [-13.89, 2.26, 29.28], [-3.79, 7.3, 29.2], [-5.57, 5.31, 28.89], [-4.17, 0.47, 28.82], [-2.24, 2.29, 28.78], [-7.0, 7.63, 28.07], [-3.49, 4.48, 27.83], [-2.11, -0.4, 27.74], [-6.45, 0.11, 27.38], [-4.81, 6.66, 26.81], [-2.91, 8.44, 26.67], [-1.49, 3.64, 26.64], [-3.55, 1.82, 26.61], [-5.83, 4.15, 26.46], [-2.59, 5.9, 25.61], [-7.08, 6.61, 25.57], [-5.83, 1.68, 25.29], [-5.2, 8.71, 25.13], [-5.52, -0.99, 24.63], [-5.04, 5.8, 24.36], [-3.72, 0.99, 24.03], [-1.83, 2.92, 24.01], [-4.83, 3.28, 23.14], [-7.29, 5.76, 22.92], [-2.93, 5.23, 23.02], [-1.85, 0.64, 22.48], [-5.97, 0.78, 22.67], [-4.27, 7.58, 22.5], [-7.25, 2.92, 22.13], [-8.47, 8.02, 22.21], [-3.99, -0.68, 20.47], [-2.9, 6.92, 20.26], [-5.46, 6.82, 20.23], [-5.78, 1.77, 20.29], [-0.59, 1.93, 20.42], [-3.1, 4.4, 20.48], [-6.43, 4.4, 20.26], [-4.09, 9.08, 20.26], [-3.24, 1.76, 20.29]], "largest_force_eV_per_A": 0.063}, "notes_on_the_results": {"warnings": ["The joined cell has rearranged, moving an atom of Cu in Cu₆Sn₅ by 2.6 Å, and another search could end elsewhere.", "Alone, the slab of Cu₆Sn₅ has rearranged, moving an atom of Cu by 2.7 Å. Its bare levels are that slab's, and the work is measured against it."]}, "run_times": ["structure search with the learned potential PET-MAD and D3 (240 atoms): 928 s on 16 vCPUs (AMD EPYC).", "r²SCAN+rVV10 relaxation of a slab in our DFT code, 7 runs (88 to 240 atoms): 180 to 2,353 s each on 16 vCPUs (Intel Xeon).", "r²SCAN+rVV10 single point of a slab in our DFT code, 3 runs (240 atoms): 488 to 600 s each on 60 vCPUs (AMD EPYC, Intel Xeon).", "r²SCAN+rVV10 single point of a slab in our DFT code, 4 runs (88 to 152 atoms): 251 to 284 s each on 16 vCPUs (AMD EPYC, Intel Xeon)."]}